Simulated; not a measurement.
{"formula": "Ba5SnTe6", "space_group": "C2/m", "property": "point defect", "of": {"defect": "Co on Sn's site"}, "method": {"name": "r²SCAN+rVV10 supercell at one k-point, searched from several starting structures in PBEsol, corrected for its size, and set against HSE06's band edges", "program": "VASP 6.6.1, with our DFT code for the band edges and the permittivity, and pydefect 0.10.1 for the correction", "known_error": "Twenty-nine levels of Ti to Cu, nearly all in tetrahedral semiconductors, were 0.2 eV from measured ones on average, but both in gaps of over 3.5 eV were 0.8 too high; formation energies were 0.5 eV off for Schottky and Frenkel pairs, nearly all in halides, and a like calculation of neutral oxygen vacancies was 0.8 eV off."}, "notes": ["Charges from +3 to −3 were calculated, in a supercell of 48 atoms whose images lie 12.9 Å apart. There, at one mean-value k-point, away from Γ, VASP relaxed 42 defect structures with PBEsol, and then, with r²SCAN+rVV10, the best at each charge that the defect held. A relaxation stops, often at its first step in the second functional, once it is predicted to gain under 4 meV more in the first or 8 meV in the second, and that gain is counted. One that runs out of steps may have up to 50 meV left. The size correction (after Kumagai and Oba) uses a static permittivity of 24 to 33 by axis.", "Only the nearest neighbours are listed, so longer bonds may be left out.", "The remaining notes are on the crystal's structure and ground state.", "The gap in r²SCAN+rVV10 is typically 20 to 30% too narrow, by our tests.", "With spin–orbit coupling a gap in r²SCAN+rVV10 is usually too narrow, so it needn't be nearer the real one than the gap without."], "caution": "Some of these results are doubtful; see the notes after them.", "values": {"stable_charges": null, "transition_levels": null, "formation_energy_with_fermi_level_at_valence_band_top_eV": null, "formation_energy_with_fermi_level_in_mid_gap_eV": null}, "structure": {"cell": {"a": 8.472, "b": 14.67, "c": 8.472, "beta": 109.51}, "sites": [["Ba", "2a", 0, 0, 0], ["Ba", "4g", 0, 0.3315, 0], ["Ba", "4h", 0, 0.1661, 0.5], ["Sn", "2d", 0, 0.5, 0.5], ["Te", "4i", 0.2618, 0, 0.7429], ["Te", "8j", 0.2403, 0.34, 0.7414]], "relaxed_in": "r²SCAN+rVV10", "starting_structure": "a calculated one from the Alexandria database"}, "ground_state": {"method": "r²SCAN+rVV10", "program": "our DFT code", "energy_above_hull_meV_per_atom": 37, "magnetic_order": "none"}, "notes_on_the_results": {"notes": ["The band edges are HSE06's, by our DFT code, 2.3 eV apart. Aligned by the mean electrostatic potential, HSE06's valence-band top lies 0.21 eV below r²SCAN+rVV10's, and its conduction-band bottom 0.16 eV above r²SCAN+rVV10's, whose gap is 1.93 eV with the supercell's settings. These values leave out spin–orbit coupling, which narrows the ground state's gap by 0.13 eV. Unless it is said below, a deep level stays put while those edges move, so its depth changes by that edge's shift.", "The defect's levels aren't settled, since at a charge of −3 a run didn't finish or didn't settle.", "The study goes on without counting those runs of the defect, so none of the numbers below is settled. As the Fermi level rises through the gap, the defect's charge goes from +2 to 0, then −1. (+2/0) isn't settled: at a charge of +1, a further electron may well be held like the one before it, but this method can't show by how much. Whatever that state's energy, the charges +2 and 0 cross 0.14 eV above the valence-band top and 2.16 eV below the conduction-band bottom. The charge of 0 may not be stable at all, since the state at a charge of +1 may lie lower. (0/−1) lies 1.06 eV above the valence-band top and 1.24 eV below the conduction-band bottom.", "At a charge of 0, with three unpaired electrons and 92% of the atoms' spin on one Co, it has 3 Te at 2.62 Å, where Sn had 6 Te at 3.33 Å (of which 3 Te are now 4.42 to 4.53 Å away), and lies 1.4 Å off the site. At a charge of +2, with five unpaired electrons and 65% of the atoms' spin on one Co, it has 4 Te at 2.62 to 2.70 Å, where Sn had 6 Te at 3.33 Å (of which 2 Te are now 4.20 Å away), and lies 1.1 Å off the site, and one Te atom has moved 1.8 Å towards the defect's site. At a charge of −1, with two unpaired electrons and 99% of the atoms' spin on one Co, it has 3 Te at 2.64 Å, where Sn had 6 Te at 3.33 Å (of which 3 Te are now 4.70 to 4.77 Å away), and lies 1.7 Å off the site.", "Formation energy, not settled: 1.64 eV with the Fermi level in mid-gap (1.44 eV at the valence-band top and 0.49 eV at the conduction-band bottom), under the conditions of growth that favour the defect most, with chemical potentials, counted from the elements at 0 K, of −0.11 eV for Co and −0.33 eV for Sn, in equilibrium with solid SnTe from the Materials Project, solid Co₂Sn₃Te₃ from the Materials Project and solid CoTe₂ from the Materials Project. These energies put the crystal 37 meV per atom above its competing phases of other formulas, so it is taken as level with them, which narrows the chemical potentials' range or fixes them.", "At a charge of 0 the defect can capture an electron from the conduction-band bottom, which frees 1.24 eV. Its luminescence isn't settled, since its levels aren't, so these numbers are only for information. The atoms then move, by 3.6 amu^½ Å in mass-weighted distance, and give 0.36 eV to phonons, so the emission peaks at 0.88 eV. Of that relaxation, 0.16 eV is the correction for the cell's size, mostly for the ions' polarisation beyond it. The motion and its forces are only those within the cell. By the forces that set off that motion, the phonons' mean energy is 13 meV, and so the Huang–Rhys factor is 28. That makes the band 0.16 eV wide at half its height in the cold, and 0.32 eV at 300 K. The two states' parabolas cross 0.55 eV up, which is the classical barrier to capture without light. Any error in HSE06's gap passes into these energies.", "At a charge of −3 at least one starting structure didn't settle, or rearranged the whole cell, and is left out. Where Co has a partly filled d or f shell, its levels are less sure, since r²SCAN misplaces such a shell.", "These further numbers aren't settled. A state at a charge of +1 isn't counted, since some of the charge is in a band. If it is counted, then by r²SCAN+rVV10's own states, at +3, +2, +1, 0, −1, −2 and −3, the metastable (+2/+1) lies 0.29 eV above the valence-band top. A carrier in a wide orbital is counted from its band edge there, and moves with it from r²SCAN to HSE06. The energy of so spread a hole depends on the cell. At its one k-point, the perfect crystal's highest filled level lies 0.00 eV below the valence-band top."]}, "run_times": {"this_property": ["Our DFT code, r²SCAN single point, 2 runs (12 atoms): 12 s (3×3×3 k-mesh) and 26 s (84 k-points) on 4 vCPUs (AMD EPYC).", "Our DFT code, r²SCAN single point with band energies, 2 runs (12 atoms, 3×3×3 k-mesh): 12 s (bands at 37 k-points) and 16 s (bands at 52 k-points) on 16 vCPUs (AMD EPYC).", "Our DFT code, r²SCAN single point with band energies (12 atoms, 3×3×3 k-mesh, bands at 10 k-points): 16 s on 4 vCPUs (AMD EPYC).", "Our DFT code, HSE06 single point with band energies, 2 runs (12 atoms, 3×3×3 k-mesh): 2.9 min (bands at 1 k-point) and 3.9 min (bands at 4 k-points) on 16 vCPUs (AMD EPYC).", "Our DFT code, r²SCAN single point with band energies (12 atoms, 36 k-points, bands at 4 k-points): 23 s on 4 vCPUs (AMD EPYC).", "Our DFT code, r²SCAN DFPT Γ-point phonons, permittivity and Born charges with their ground state (12 atoms, 32 k-points, further k-points of its own for the field's response): 67 s on 16 vCPUs (AMD EPYC).", "Our DFT code, r²SCAN DFPT Γ-point phonons with their ground state (12 atoms, 5×5×5 k-mesh): 1.8 min on 16 vCPUs (AMD EPYC).", "pydefect, finite-size charge corrections, 44 runs: 2 to 4 s each on 4 vCPUs, summing to 1.7 min.", "Its runs, timed or not, include those on the perfect crystal, and any on an element, but not those behind its hull of competing phases."]}}